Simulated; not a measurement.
{"formula": "FeIr5Al4", "space_group": "P4/mmm", "property": "magnetic moments under pressure", "method": {"name": "r²SCAN, from cells of slightly less and more volume with the shape and atoms relaxed, at 0 K", "program": "dft", "known_error": "In our tests of r²SCAN on three strongly magnetic metals, the net moment's fall with pressure was within 12% of the measured one in two of them, but three times too small in YFe₂, and in 29 crystals whose d ln m/d ln V was 1 or more, another meta-GGA found no magnetic order in half, and typically differed by a factor of two in the rest."}, "notes": ["The values leave out spin–orbit coupling.", "The remaining notes are on the crystal's structure and ground state.", "r²SCAN puts the magnetic metals Cr, Fe and Co too low in energy beside many of their compounds, so one that has been made can seem unstable, most of all where that element is among its competing phases.", "r²SCAN can give a metal moments that are too large, or that the real one lacks, and can choose the wrong order."], "values": {"log_moment_slope_with_log_volume": 0.32, "hydrostatic_bulk_modulus_GPa": 250}, "structure": {"cell": {"a": 2.988, "c": 15.051}, "sites": [["Fe", "1a", 0, 0, 0], ["Ir", "1d", 0.5, 0.5, 0.5], ["Ir", "2h", 0.5, 0.5, 0.1029], ["Ir", "2h", 0.5, 0.5, 0.3017], ["Al", "2g", 0, 0, 0.1994], ["Al", "2g", 0, 0, 0.4]], "relaxed_in": "r²SCAN", "starting_structure": "a calculated one from the Alexandria database"}, "ground_state": {"method": "r²SCAN", "program": "dft", "energy_above_hull_meV_per_atom": 7, "magnetic_order": "ferromagnetic"}, "notes_on_the_results": {"notes": ["With 2% less and more volume (steps of 0.02 in ln V), and the shape and atoms relaxed, in the same magnetic order, the pressure changes by +5.24 and −4.78 GPa, which is a bulk modulus of 250 GPa. Each 1% of volume changes a by 0.33% and c by 0.34%.", "The integral of the spin density's size, which is 0.47 μB per atom, changes by −0.65% when squeezed and by +0.61% when stretched, so d ln m/d ln V is 0.32. The net moment changes by −0.013 and +0.010 μB per formula unit."]}, "run_times": {"this_property": ["r²SCAN relaxation in a fixed cell, 7 runs (10 atoms, 676 k-points, spin-polarised): from 14 s to 25 s (both of those: 3 steps) on 16 vCPUs, summing to 2.2 min."]}}